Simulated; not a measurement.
{"formula": "MnCoSb", "space_group": "Fm-3m", "property": "Raman spectrum", "method": {"name": "harmonic modes at Γ, from force constants by displacements in r²SCAN", "program": "The DFT code, with our own scripts for the modes and their symmetries", "known_error": "In our tests on 8 metals, half of 23 measured Raman lines were met within 2.1%, but three were 13 to 15% off."}, "notes": ["Only a few kinds of bond are examined in naming a mode's motion, so it may also stretch others.", "The lines' areas aren't calculated.", "Scattering by magnons is left out.", "The k-points can move a metal's low modes far: in our tests a denser mesh raised one by half in one metal, and made a large imaginary one real in another.", "The values leave out spin–orbit coupling.", "The remaining notes are on the crystal's structure and ground state.", "r²SCAN can give a metal moments that are too large, or that the real one lacks, and can choose the wrong order.", "r²SCAN's large moments on Mn made several metals' volumes over 5% too large in our tests."], "caution": "Some of these results are doubtful; see the notes after them.", "values": {"lines_allowed_by_symmetry": 8, "strongest_line_cm-1": null, "strongest_line_percent_of_area": null, "strongest_line_efficiency_1e-9_per_cm_per_sr": null, "total_efficiency_1e-9_per_cm_per_sr": null, "lines": [{"frequency_cm-1": 121, "symmetry": "T2g", "kinetic_energy_and_motion": "Sb 88%"}, {"frequency_cm-1": 122, "symmetry": "Eg", "kinetic_energy_and_motion": "Sb 84%, Co 16%"}, {"frequency_cm-1": 156, "symmetry": "A1g", "kinetic_energy_and_motion": "Sb 91%"}, {"frequency_cm-1": 158, "symmetry": "T2g", "kinetic_energy_and_motion": "Sb 99%"}, {"frequency_cm-1": 220, "symmetry": "T2g", "kinetic_energy_and_motion": "Co 96%; stretches Co–Sb"}, {"frequency_cm-1": 228, "symmetry": "A1g", "kinetic_energy_and_motion": "Co 91%; stretches Co–Sb"}, {"frequency_cm-1": 241, "symmetry": "T2g", "kinetic_energy_and_motion": "Co 91%; stretches Co–Sb"}, {"frequency_cm-1": 259, "symmetry": "Eg", "kinetic_energy_and_motion": "Co 84%, Sb 16%; stretches Co–Sb"}], "optical_modes_by_where_symmetry_allows_them": {"Raman": "2A1g + 2Eg + 4T2g", "infrared": "9T1u", "neither Raman nor infrared": "2A2u + 2Eu + 2T1g + 4T2u"}}, "structure": {"cell": {"a": 11.673}, "sites": [["Mn", "4a", 0, 0, 0], ["Mn", "4b", 0.5, 0.5, 0.5], ["Mn", "24d", 0, 0.25, 0.25], ["Co", "32f", 0.1222, 0.1222, 0.1222], ["Sb", "8c", 0.25, 0.25, 0.25], ["Sb", "24e", 0.2579, 0, 0]], "relaxed_in": "r²SCAN", "starting_structure": "a calculated one from the Open Quantum Materials Database"}, "ground_state": {"method": "r²SCAN", "program": "dft", "energy_above_hull_meV_per_atom": 0, "magnetic_order": "ferrimagnetic"}, "notes_on_the_results": {"notes": ["In r²SCAN the crystal has no gap, so any laser would be in resonance.", "A separate calculation of its harmonic spectrum, by frozen waves, found no imaginary mode at its own wavevectors."]}, "run_times": {"this_property": ["r²SCAN finite-difference Γ-point phonons with their ground state (24 atoms, 6×6×6 k-mesh, spin-polarised): 35 min on 16 vCPUs (AMD EPYC)."]}}